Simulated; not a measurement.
{"formula": "Sr2Cu5Ga4", "space_group": "Fmmm", "property": "plasma frequency and Fermi velocity", "method": {"name": "r²SCAN", "program": "The DFT code and BoltzTraP2 26.3.1", "known_error": "In our tests on 28 metals, its plasma frequencies missed the measured ones by 13% in the median and were mostly too high, most of all in the magnets Fe and FeSn, at 1.7 and 2.6 times the measured."}, "notes": ["BoltzTraP2 interpolated the bands from 3780 irreducible k-points. The sums over the Fermi surface are at 300 K, without spin–orbit coupling. The plasma frequency is Drude's, unscreened. All electrons are taken to have one mean free path λ, which isn't calculated. Correlations that make electrons heavier are left out."], "structure": {"cell": {"a": 5.3, "b": 9.968, "c": 15.334}, "sites": [["Sr", "8i", 0, 0, 0.3562], ["Cu", "4a", 0, 0, 0], ["Cu", "8e", 0.25, 0.25, 0], ["Cu", "8f", 0.25, 0.25, 0.25], ["Ga", "16m", 0, 0.1701, 0.1244]], "relaxed_in": "r²SCAN", "starting_structure": "a calculated one from the Alexandria database"}, "values": {"plasma_frequency_eV": 4.12, "rms_fermi_velocity_1e5_m_per_s": 5.68, "resistivity_times_mean_free_path_1e-16_ohm_m2": 17.5, "lowest_plasma_frequency_eV": 3.39, "highest_plasma_frequency_eV": 4.69, "resistivity_times_mean_free_path_along_best_axis_1e-16_ohm_m2": 13.8, "resistivity_times_mean_free_path_along_worst_axis_1e-16_ohm_m2": 23.5}, "ground_state": {"method": "r²SCAN", "program": "dft", "energy_above_hull_meV_per_atom": 73, "magnetic_order": "none"}, "notes_on_the_results": {"notes": ["The plasma frequency is 4.69 eV along c, 4.18 along a and 3.39 along b, with a root mean square of 4.12. On their own k-mesh, these sums have 0.37 states per eV and atom at the Fermi level.", "The resistivity times λ is 13.8 × 10⁻¹⁶ Ω m² along c, 17.8 along a and 23.5 along b, with a harmonic mean of 17.5."]}, "run_times": {"this_property": ["r²SCAN single point with band energies, 13 runs (11 atoms, 240 k-points): from 11 s (bands at 72 k-points) to 32 s (bands at 945 k-points) on 16 vCPUs (AMD EPYC), summing to 4.7 min.", "BoltzTraP2, band interpolation and Boltzmann transport, 4 runs (11 atoms, 5 bands): from 6 s (72 irreducible k-points) to 12 s (1,323 irreducible k-points) on 4 vCPUs (Intel Xeon), summing to 31 s.", "BoltzTraP2, band interpolation and Boltzmann transport (11 atoms, 5 bands, 3,780 irreducible k-points): 55 s on 32 vCPUs (AMD EPYC).", "Together these used 1.8 vCPU-hours."]}}